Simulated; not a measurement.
{"formula": "Cs2TlHCl6", "space_group": "I4mm", "property": "orbital make-up of the electronic states", "method": {"name": "r²SCAN+rVV10, with Löwdin's projections of the states", "program": "our DFT code", "known_error": "In our tests on 61 crystals, our DFT code and VASP agreed within 0.05 eV on a centre and 1 point on a share nine times in ten, but another choice of orbitals often changes a share by 10 to 60% of itself, and typically moves a centre by 0.1 eV, or by 0.3 for an early metal's d and 0.7 for a metal's p."}, "notes": ["Our DFT code projects the states on free atoms' orbitals, made orthogonal by Löwdin's method, and our own script averages over energy, so counts and shares are approximate.", "A shell's centre is the mean energy of the middle 80% of its filled states, over all its element's atoms, and its marks are the means around their 10% and 90% points. Its count includes its share of the bonds, so a formally empty shell has one too.", "Energies are from the valence-band top, and states are counted down to −12 eV, or −17 for Cs 5p, Tl 6s, Tl 6p and Cl 3p. A shell may have gaps between its marks, so its centre is a mean and needn't be a level. Weight in a distant band can pull a mark far out, and the centre too.", "The shares of the highest filled and the lowest empty state are means over any states that are degenerate with them. Those within 0.3 eV can differ, since a flatter band nearby can outweigh that state.", "The rest of the states lies in shells that aren't named, such as most elements' outer s, or in no orbital, as between the atoms. Most metals' empty p shells aren't projected on, so their neighbours' counts and shares take in part of that weight.", "The empty d shell of Cs isn't projected on, so the other atoms' shares take in part of that weight.", "These states are calculated without spin–orbit coupling, which would split Cs 5p and Tl 6p.", "The remaining notes are on the crystal's structure and ground state.", "The gap of a halide in r²SCAN+rVV10 is typically 25 to 35% too narrow, by our tests."], "values": {"filled_shells": {"Cs 5p": {"electrons_per_atom": 6.0, "centre_eV": -5.94, "lower_mark_eV": -6.0, "upper_mark_eV": -5.8}, "Tl 6s": {"electrons_per_atom": 1.0, "centre_eV": -5.72, "lower_mark_eV": -13.0, "upper_mark_eV": -4.8}, "Tl 6p": {"electrons_per_atom": 1.4, "centre_eV": null, "lower_mark_eV": null, "upper_mark_eV": -1.6}, "H 1s": {"electrons_per_atom": 0.4, "centre_eV": -5.56, "lower_mark_eV": -5.9, "upper_mark_eV": -4.7}, "Cl 3p": {"electrons_per_atom": 5.5, "centre_eV": -1.2, "lower_mark_eV": -3.6, "upper_mark_eV": -0.3}}, "shares_within_0.3_eV_of_the_valence_band_top_percent": {"Cl 3p": 97, "the rest": 3}, "shares_within_0.3_eV_of_the_conduction_band_bottom_percent": {"Cl 3p": 46, "Tl 6s": 39, "H 1s": 3, "the rest": 11}, "shares_of_the_highest_filled_state_percent": {"Cl 3p": 97, "the rest": 3}, "shares_of_the_lowest_empty_state_percent": {"Cl 3p": 44, "Tl 6s": 38, "H 1s": 4, "the rest": 15}}, "structure": {"cell": {"a": 7.666, "c": 9.827}, "sites": [["Cs", "4b", 0, 0.5, 0], ["Tl", "2a", 0, 0, 0.2077], ["H", "2a", 0, 0, 0.6854], ["Cl", "2a", 0, 0, 0.5536], ["Cl", "2a", 0, 0, 0.9533], ["Cl", "8c", 0.2301, 0.2301, 0.2566]], "relaxed_in": "r²SCAN+rVV10", "starting_structure": "a calculated one from the Alexandria database"}, "ground_state": {"method": "r²SCAN+rVV10", "program": "our DFT code", "energy_above_hull_meV_per_atom": 18, "magnetic_order": "none"}, "notes_on_the_results": {"notes": ["Part of Tl 6p lies far down, among the s bands, which pull its lower mark down to −13.6 eV, and can pull its centre too, which comes out at −6.45 eV, so neither is given as a value.", "The highest energy at which Cs 5p holds most of the states is −5.79 eV, with no empty range between that and the next filled states."]}, "run_times": {"this_property": ["Our DFT code, r²SCAN+rVV10 single point with density of states (10 atoms, 5×5×5 k-mesh, 10×10×10 k-mesh for the density of states): 22 s on 16 vCPUs (Intel Xeon)."]}}